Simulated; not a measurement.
{"formula": "AlF3", "space_group": "R-3c", "property": "a dopant's or impurity's charge states, levels and formation energy", "of": {"defect": "Sn on Al's site"}, "series": ["Guests on Al's site in AlF3 (R-3c)", "Sn on Al's site in different crystals"], "results": {"r²SCAN": {"method": {"name": "r²SCAN supercell at one k-point, searched from several starting structures in PBEsol, corrected for its size, and set against HSE06's band edges, with the energies of the states that are stable or nearly so from a larger supercell of 152 atoms", "program": "VASP 6.6.1 for the supercells and the alignment of the band edges, and our DFT code for the host's permittivities, gap in HSE06 and competing phases, with our own scripts for the search, the relaxations and the size correction", "known_error": "As it's run here, 16 levels of single donors were 0.12 eV from measured ones on average, or 39% of their mean depth. It gave no value for 4 more, which may be the harder ones. The tests of the method as it's run here weren't blind: the calculation, and our rules for which values count, were refined after results on those cases had been seen, though nothing was fitted to them. With earlier builds and no larger supercell, a blind test missed our pass mark on 20 donors, whose depths were 0.15 eV from measured ones on average (75% of the mean depth). Formation energies were checked only for 8 interstitial 3d metals in Si, and were 0.43 eV (16%) from measured ones on average, and mostly too low.", "formation_energies": "They are VASP's, all lowered by 0.28 eV, which is our DFT code's difference from it on single points at a charge of +1, each with its own elements. That is because VASP's PAW files here are lighter."}, "values": {"host_band_gap_in_HSE06_eV": 10.52, "stable_charges": [1, 0, -1], "transition_levels": [{"charges": "+1/0", "above_valence_band_eV": 6.46, "below_conduction_band_eV": 4.05}, {"charges": "0/-1", "above_valence_band_eV": 6.8, "below_conduction_band_eV": 3.72}], "formation_energy_with_fermi_level_at_valence_band_top_eV": {"+1": -4.24, "0": 2.22, "-1": 9.02}, "formation_energy_with_fermi_level_in_mid_gap_eV": 1.01, "growth_for_these_energies": {"favours_the_defect": "most", "chemical_potentials_from_elements_at_0_K_eV": {"Sn": -1.57, "Al": -6.64}, "in_equilibrium_with": ["solid SnF₃ (structure by analogy)"]}, "unpaired_electrons": {"+1": 0, "0": 1, "-1": 0}, "capture_of_a_carrier": {"charge_before": 0, "captures": "hole", "zero_phonon_line_eV": 6.46, "relaxation_energy_eV": 2.18, "mean_phonon_energy_meV": 70, "huang_rhys_factor": 31.1, "classical_barrier_to_nonradiative_capture_eV": 2.1, "emission_peak_if_radiative_eV": 4.28, "emission_width_at_300_K_eV": 0.99}}, "bader_charges": {"method": "Bader's partition of r²SCAN's density in our DFT code, on VASP's structures and spins, in units of e. They are usually much smaller than formal charges.", "by_the_cell's_charge": {"+1": {"guest": 2.92, "atom_that_it_replaces": 2.66, "nearest_neighbours": [{"element": "F", "count": 6, "mean_charge": -0.79, "in_the_perfect_crystal": -0.89}]}, "0": {"guest": 2.34, "atom_that_it_replaces": 2.66, "nearest_neighbours": [{"element": "F", "count": 6, "mean_charge": -0.83, "in_the_perfect_crystal": -0.89}]}, "−1": {"guest": 1.72, "atom_that_it_replaces": 2.66, "nearest_neighbours": [{"element": "F", "count": 6, "mean_charge": -0.87, "in_the_perfect_crystal": -0.89}]}}}, "second_code": {"method": "Our DFT code repeated the stable states in r²SCAN as single points on VASP's structures and spins, with its own PAW files and its own energies of the elements. It then searched each for a lower electronic state, with the spin free and the atoms held. The structures, the band edges, any change in a larger supercell and any hydrogen-like estimate are taken from the first calculation, so those aren't checked.", "levels_above_valence_band": {"(+1/0)": {"VASP_eV": 6.46, "dft_eV": 6.54, "difference_as_percent_of_the_gap": 0.7}, "(0/−1)": {"VASP_eV": 6.8, "dft_eV": 6.8, "difference_as_percent_of_the_gap": 0.0}}, "formation_energy_from_the_elements_in_mid_gap": {"VASP_eV": 6.36, "dft_eV": 6.08, "difference_as_percent": -4.4}, "search_by_charge": {"+1": "It found no state more than 0.05 eV lower.", "0": "It found no state more than 0.05 eV lower.", "−1": "It found no state more than 0.05 eV lower."}}, "g0w0": {"method": "Our DFT code ran G₀W₀ from r²SCAN, without spin–orbit coupling, on the host's own cell, with a k-mesh of 3×3×3, and on the defect's closed shells, with the supercell's 64 sites and one k-point. A closed shell's quasiparticle gives the level with the atoms held, and our own code corrects that for the cell's size, taking its charge as a point. VASP's energy of the relaxation that follows is added where an electron leaves, and subtracted where one arrives. A level that takes several electrons at once is the mean of its steps. These levels weren't converged in the cell's size or checked against measurements, and a d or f level can depend strongly on the functional from which G₀W₀ starts.", "host's_gap_eV": 13.68, "levels": {"(+1/0)": {"r²SCAN's_level_as_percent_of_HSE06's_gap": 61, "G₀W₀'s_level_above_its_valence_band_eV": 8.26, "as_percent_of_its_gap": 60, "steps": [{"from_charge": 1, "to_charge": 0, "G₀W₀'s_level_with_the_atoms_held_eV": 10.34, "r²SCAN's_relaxation_energy_eV": 1.96, "change_in_a_larger_supercell_eV": -0.12}]}, "(0/−1)": {"r²SCAN's_level_as_percent_of_HSE06's_gap": 65, "G₀W₀'s_level_above_its_valence_band_eV": 8.41, "as_percent_of_its_gap": 61, "steps": [{"from_charge": -1, "to_charge": 0, "G₀W₀'s_level_with_the_atoms_held_eV": 6.65, "r²SCAN's_relaxation_energy_eV": 1.96, "change_in_a_larger_supercell_eV": -0.19}]}}}}, "HSE06": {"method": {"name": "HSE06 supercell at one k-point, with the atoms relaxed from where r²SCAN left them after a search in PBEsol, and corrected for its size, with r²SCAN's changes of energy in a larger supercell of 152 atoms", "program": "Our DFT code, after the semilocal runs in VASP 6.6.1, with our own scripts for the search, the relaxations and the size correction", "known_error": "As it's run here, 19 levels of single donors were 0.10 eV from measured ones on average, or 32% of their mean depth. It gave no value for 1 more, which may be the harder ones. The tests of the method as it's run here weren't blind: the calculation, and our rules for which values count, were refined after results on those cases had been seen, though nothing was fitted to them. With an earlier build of VASP, no larger supercell and the atoms held, a blind test missed our pass mark on 20 donors, whose depths were 0.13 eV from measured ones on average (59% of the mean depth)."}, "values": {"host_band_gap_eV": 10.54, "stable_charges": [1, 0, -1], "transition_levels": [{"charges": "+1/0", "above_valence_band_eV": 6.5, "below_conduction_band_eV": 4.04}, {"charges": "0/-1", "above_valence_band_eV": 6.75, "below_conduction_band_eV": 3.8}], "capture_of_a_carrier": {"charge_before": 0, "captures": "hole", "zero_phonon_line_eV": 6.5, "relaxation_energy_eV": 2.17, "mean_phonon_energy_meV": 73, "huang_rhys_factor": 29.9, "classical_barrier_to_nonradiative_capture_eV": 2.17, "emission_peak_if_radiative_eV": 4.33, "emission_width_at_300_K_eV": 0.99}}}, "DD-RSH-CAM": {"method": {"name": "DD-RSH-CAM supercell at one k-point, with the atoms relaxed from where r²SCAN left them after a search in PBEsol, and corrected for its size, with r²SCAN's changes of energy in a larger supercell of 152 atoms", "program": "Our DFT code, after the semilocal runs in VASP 6.6.1, with our own scripts for the search, the relaxations and the size correction", "known_error": "As it's run here, 20 levels of single donors were 0.15 eV from measured ones on average, or 50% of their mean depth, and mostly too deep. The tests of the method as it's run here weren't blind: the calculation, and our rules for which values count, were refined after results on those cases had been seen, though nothing was fitted to them. With an earlier build of VASP, no larger supercell and the atoms held, a blind test missed our pass mark on 17 donors, whose depths were 0.19 eV from measured ones on average (79% of the mean depth)."}, "values": {"host_band_gap_eV": 15.53, "stable_charges": [1, 0, -1], "transition_levels": [{"charges": "+1/0", "above_valence_band_eV": 10.34, "below_conduction_band_eV": 5.18}, {"charges": "0/-1", "above_valence_band_eV": 10.41, "below_conduction_band_eV": 5.12}], "capture_of_a_carrier": {"charge_before": 0, "captures": "hole", "zero_phonon_line_eV": 10.34, "relaxation_energy_eV": 2.53, "mean_phonon_energy_meV": 77, "huang_rhys_factor": 32.7, "classical_barrier_to_nonradiative_capture_eV": 6.03, "emission_peak_if_radiative_eV": 7.81, "emission_width_at_300_K_eV": 1.1}}}}, "agreement": "The functionals r²SCAN, HSE06 and DD-RSH-CAM agree that this defect can turn positive (a donor level) or negative (an acceptor level), and that it is stable at a charge of +1, 0 and −1. A level counts here however deep it is, and needn't dope the crystal. Of the levels that can be compared, (+1/0) differs most: r²SCAN, HSE06 and DD-RSH-CAM put it 61%, 62% and 67% of the way up their gaps, and differ by 6% of the gap. These results aren't independent: the hybrids start from r²SCAN's structures and spins, or from each other's, and try no other charge, and r²SCAN takes HSE06's band edges.", "formation_energy_from_the_elements_in_mid_gap": {"about": "The guest comes from its element at 0 K, and any atom that it replaces returns to its own, so no compound limits their chemical potentials. The Fermi level is in the middle of HSE06's gap, and each method has its own lowest charge there. The elements have r²SCAN's structures and magnetic orders in each method, but for weak moments and moves worth under 0.05 eV, and any change that r²SCAN found in a larger supercell is added in each. Unless it's noted otherwise, the r²SCAN and rev-vdW-DF2 values are VASP's, shifted by our DFT code's difference from it on single points in r²SCAN. The HSE06 value comes from the same code and supercells as its levels, with no dispersion forces. The rev-vdW-DF2 value comes from single points in VASP on r²SCAN's structures and spins, at each charge within 0.5 eV of the lowest in r²SCAN. HSE06's and rev-vdW-DF2's formation energies haven't been checked against measurements. The shift of VASP's values is 0.28 eV downwards.", "r²SCAN": {"program": "VASP, shifted towards our DFT code", "charge": 1, "energy_eV": 6.08}, "HSE06": {"program": "our DFT code", "charge": 1, "energy_eV": 6.28, "by_charge_with_fermi_level_at_valence_band_top_eV": {"+1": 1.0, "0": 7.51, "−1": 14.25}}, "rev-vdW-DF2": {"program": "VASP, shifted towards our DFT code", "charge": 1, "energy_eV": 5.96}, "agreement": {"on_the_sign": "they agree", "spread_eV": 0.32, "spread_as_percent_of_the_mean_size": 5}}, "explaining_quantities": {"about": "These are for the first supercell, and the charges that came out stable, except those whose energy is only an estimate. Each functional relaxes from the last one's structure, and stops once it's predicted to gain under 8 meV more (16 in r²SCAN, after its first step), so distances may be a few hundredths of an Å off its own minimum, or still the last one's. One k-point can split bonds that should be equal, by as much as 6% for a soft centre in a narrow gap, and so a splitting of that size doesn't show a real distortion. A guest's move off its site may be false too. Orbitals are Kohn–Sham ones at the supercell's one k-point, which misses the band edges, and count from that functional's own valence-band top with no correction for the cell's charge, so they aren't transition levels. The nearest atoms needn't all be bonded.", "host_band_edges_on_r²SCAN's_structure_with_the_mean_potentials_aligned": {"r²SCAN": {"valence_band_top_eV": 0.0, "conduction_band_bottom_eV": 9.08}, "HSE06": {"valence_band_top_eV": -1.18, "conduction_band_bottom_eV": 9.34}}, "host_static_permittivity_in_r²SCAN_principal_values": [4.7, 4.7, 5.0], "r²SCAN": {"moments_and_shares": "within VASP's atomic spheres", "nearest_atoms_of_the_replaced_atom_Å": {"F": [1.8, 1.8, 1.8, 1.8, 1.8, 1.8]}, "by_charge": {"+1": {"nearest_atoms_Å": {"F": [1.96, 1.96, 1.96, 1.96, 1.96, 1.97]}, "guest_off_its_site_Å": 0.0, "largest_move_of_a_host_atom_Å": 0.22, "the_cell's_moment_μB": 0, "highest_filled_orbital": {"eV": 0.06, "percent_on_the_guest": 0}, "lowest_empty_orbital": {"eV": 6.36, "percent_on_the_guest": 52}}, "0": {"nearest_atoms_Å": {"F": [2.09, 2.1, 2.1, 2.1, 2.1, 2.1]}, "guest_off_its_site_Å": 0.02, "largest_move_of_a_host_atom_Å": 0.38, "the_cell's_moment_μB": 1, "moment_on_the_guest_μB": 0.48, "highest_filled_orbital": {"eV": 5.09, "percent_on_the_guest": 52}, "lowest_empty_orbital": {"eV": 5.99, "percent_on_the_guest": 53}}, "-1": {"nearest_atoms_Å": {"F": [2.22, 2.22, 2.22, 2.26, 2.26, 2.26]}, "guest_off_its_site_Å": 0.37, "largest_move_of_a_host_atom_Å": 0.76, "the_cell's_moment_μB": 0, "highest_filled_orbital": {"eV": 4.83, "percent_on_the_guest": 53}, "lowest_empty_orbital": {"eV": 9.84, "percent_on_the_guest": 21}}}}, "HSE06": {"moments_and_shares": "Hirshfeld's and Voronoi's, in our DFT code", "nearest_atoms_of_the_replaced_atom_Å": {"F": [1.8, 1.8, 1.8, 1.8, 1.8, 1.8]}, "by_charge": {"+1": {"nearest_atoms_Å": {"F": [1.94, 1.94, 1.94, 1.94, 1.95, 1.95]}, "guest_off_its_site_Å": 0.0, "largest_move_of_a_host_atom_Å": 0.2, "the_cell's_moment_μB": 0, "highest_filled_orbital": {"eV": 0.04, "percent_on_the_guest": 0}, "lowest_empty_orbital": {"eV": 8.24, "percent_on_the_guest": 36}}, "0": {"nearest_atoms_Å": {"F": [2.08, 2.08, 2.08, 2.08, 2.08, 2.09]}, "guest_off_its_site_Å": 0.02, "largest_move_of_a_host_atom_Å": 0.36, "the_cell's_moment_μB": 1, "moment_on_the_guest_μB": 0.47, "highest_filled_orbital": {"eV": 5.85, "percent_on_the_guest": 41}, "lowest_empty_orbital": {"eV": 7.66, "percent_on_the_guest": 41}}, "-1": {"nearest_atoms_Å": {"F": [2.21, 2.22, 2.22, 2.24, 2.24, 2.25]}, "guest_off_its_site_Å": 0.36, "largest_move_of_a_host_atom_Å": 0.74, "the_cell's_moment_μB": 0, "highest_filled_orbital": {"eV": 5.49, "percent_on_the_guest": 47}, "lowest_empty_orbital": {"eV": 11.3, "percent_on_the_guest": 9}}}}, "DD-RSH-CAM": {"moments_and_shares": "Hirshfeld's and Voronoi's, in our DFT code", "nearest_atoms_of_the_replaced_atom_Å": {"F": [1.77, 1.77, 1.77, 1.77, 1.77, 1.77]}, "by_charge": {"+1": {"nearest_atoms_Å": {"F": [1.91, 1.91, 1.91, 1.91, 1.91, 1.91]}, "guest_off_its_site_Å": 0.0, "largest_move_of_a_host_atom_Å": 0.21, "the_cell's_moment_μB": 0, "highest_filled_orbital": {"eV": 0.0, "percent_on_the_guest": 0}, "lowest_empty_orbital": {"eV": 13.76, "percent_on_the_guest": 34}}, "0": {"nearest_atoms_Å": {"F": [2.05, 2.06, 2.06, 2.06, 2.06, 2.07]}, "guest_off_its_site_Å": 0.01, "largest_move_of_a_host_atom_Å": 0.4, "the_cell's_moment_μB": 1, "moment_on_the_guest_μB": 0.5, "highest_filled_orbital": {"eV": 7.87, "percent_on_the_guest": 44}, "lowest_empty_orbital": {"eV": 12.97, "percent_on_the_guest": 42}}, "-1": {"nearest_atoms_Å": {"F": [2.18, 2.18, 2.18, 2.25, 2.25, 2.25]}, "guest_off_its_site_Å": 0.34, "largest_move_of_a_host_atom_Å": 0.83, "the_cell's_moment_μB": 0, "highest_filled_orbital": {"eV": 7.24, "percent_on_the_guest": 52}, "lowest_empty_orbital": {"eV": 16.23, "percent_on_the_guest": 12}}}}}, "structure": {"host": {"relaxed_in": "r²SCAN", "relaxed_by": "our DFT code", "cell": {"a": 4.884, "c": 12.484}, "sites": [["Al", "6b", 0, 0, 0], ["F", "18e", 0.4135, 0, 0.25]], "starting_structure": "a measured one from the Crystallography Open Database"}, "defect_in_r²SCAN": {"supercell_vectors_Å": [[-4.884, -8.459, 0.0], [-9.768, 0.0, 0.0], [-4.884, -2.82, -8.323]], "the_16_nearest_atoms_from_the_guest_by_charge_Å": {"+1": [["F", -1.6, -0.22, 1.12], ["F", 0.61, 1.49, 1.13], ["F", -0.99, 1.27, -1.13], ["F", 0.99, -1.27, 1.12], ["F", 1.6, 0.22, -1.12], ["F", -0.61, -1.49, -1.13], ["F", -1.39, 3.12, 1.0], ["F", 2.01, 2.76, -1.0], ["F", -2.01, -2.76, 0.99], ["F", 1.39, -3.12, -1.0], ["F", -3.4, 0.36, -1.0], ["F", 3.4, -0.36, 1.0], ["Al", -2.51, -1.46, 2.14], ["Al", 0.0, 2.9, 2.14], ["Al", -2.52, 1.45, -2.14], ["Al", 2.52, -1.45, 2.14]], "0": [["F", 1.7, 0.17, -1.2], ["F", -0.71, -1.57, -1.21], ["F", -1.01, 1.39, -1.21], ["F", -1.75, -0.16, 1.16], ["F", 1.01, -1.43, 1.17], ["F", 0.73, 1.59, 1.16], ["F", -2.01, -2.76, 0.97], ["F", -1.38, 3.12, 0.98], ["F", 3.4, -0.37, 0.98], ["F", 2.01, 2.77, -1.01], ["F", 1.39, -3.12, -1.01], ["F", -3.41, 0.36, -1.02], ["Al", 2.5, -1.47, 2.12], ["Al", -2.52, -1.43, 2.12], ["Al", 0.02, 2.9, 2.12], ["Al", 2.5, 1.43, -2.14]], "-1": [["F", -0.59, -1.49, -1.53], ["F", 1.59, 0.24, -1.53], ["F", -1.0, 1.26, -1.53], ["F", 1.0, 1.88, 0.75], ["F", 1.13, -1.81, 0.75], ["F", -2.13, -0.06, 0.75], ["F", 2.0, -0.01, 2.68], ["F", -1.01, -1.72, 2.68], ["F", -0.98, 1.74, 2.68], ["F", -2.01, -2.68, 0.61], ["F", 3.33, -0.4, 0.61], ["F", -1.32, 3.09, 0.61], ["Al", -2.6, -1.39, 1.75], ["Al", 2.51, -1.55, 1.75], ["Al", 0.09, 2.95, 1.75], ["Al", 0.02, -2.82, -2.46]]}}}, "notes": {"on all the methods": ["Charges from +1 to −1 were calculated, in a supercell of 64 atoms whose images lie 9.8 Å apart. There, at one mean-value k-point, away from Γ, VASP relaxed 40 defect structures with PBEsol, and then, with r²SCAN, the best at each charge that the defect held. A relaxation stops, often at its first step in the second functional, once it is predicted to gain under 4 meV more in the first or 8 meV in the second (16 after its first step), and that gain is counted. One that runs out of steps may have up to 50 meV left. The size correction (after Kumagai and Oba) uses a static permittivity of 4.7 to 5.0 by axis. Of the structures in PBEsol, 28 began from random distortions, at charges of +1, 0 and −1. Where PBEsol left other forms near the best there, the lowest few were relaxed in r²SCAN too. That stage found no clearly lower state that is counted.", "Only the nearest neighbours are listed, so longer bonds may be left out.", "Every value leaves out spin–orbit coupling, which in r²SCAN hardly changes the host's gap.", "The host was relaxed with its symmetry kept. On a coarser k-mesh that both codes took, VASP's gap with the supercell's PAW files differs from our DFT code's in HSE06 by −0.041 eV (−0.4%), and in DD-RSH-CAM by −0.172 eV (−1.1%). The conduction-band bottom is set by our DFT code's gap, so depths below it from VASP's cells would change by as much against VASP's own.", "DD-RSH-CAM's share of exact exchange comes from the electronic permittivity in r²SCAN, and wasn't made self-consistent. Fitted to the screening in the random-phase approximation on r²SCAN's bands, its inverse range is 1.55 Å⁻¹.", "The search can still miss a lower structure. In 91 settled defects of a random sample, twelve further random starting structures at each charge that they held lowered the least energy at some Fermi level by over 0.1 eV in 11, in r²SCAN's first supercell. The median of those falls was 0.4 eV (17% of the gap), and the largest 1.9 eV. Counting unstable charges too, 27 of 424 states fell by over 0.1 eV. This record's values include no such further random structures.", "To scale any error here, 0.1 eV is 0.95% of this crystal's gap in HSE06. The tests and other runs of ours that the methods' notes cite mostly used earlier builds of the programs."], "on r²SCAN": ["Aligned by the mean electrostatic potential, HSE06's valence-band top lies 1.18 eV below r²SCAN's, and its conduction-band bottom 0.26 eV above r²SCAN's, whose gap is 9.08 eV with the supercell's settings. Unless it is said below, a deep level stays put while those edges move, so its depth changes by that edge's shift.", "With r²SCAN, VASP also relaxed the states that are stable or nearly so in a larger supercell, of 152 atoms whose images lie 12.5 Å apart, and corrected them likewise. That changed their energies by +0.09 eV at +1, −0.04 eV at 0 and −0.23 eV at −1. The results include those changes, while the structures and the relaxation that follows a capture are the first cell's. Any other charge takes the change of the nearest one that was repeated. Counting from the valence-band top, the first cell alone gave (+1/0) at 6.59 eV; (0/−1) at 6.99 eV. A still larger cell might move (+1/0) and (0/−1) by up to as much again, either way.", "At a charge of +1, it has 6 F at 1.96 Å, where Al had 6 F at 1.80 Å. At a charge of 0, with one unpaired electron and 53% of the atoms' spin on one Sn, it has 6 F at 2.10 Å, where Al had 6 F at 1.80 Å. At a charge of −1, it has 6 F at 2.22 to 2.26 Å, where Al had 6 F at 1.80 Å, and lies 0.4 Å off the site, and 3 F atoms have moved 0.7 to 0.8 Å away from the defect's site.", "At a charge of 0 the defect can capture a hole from the valence-band top, which frees 6.46 eV. The atoms then move, by 2.0 amu^½ Å in mass-weighted distance, and give 2.18 eV to phonons, so the emission peaks at 4.28 eV. Of that relaxation, 0.66 eV is the correction for the cell's size, mostly for the ions' polarisation beyond it. The motion and its forces are only those within the cell. By the forces that set off that motion, the phonons' mean energy is 70 meV, and so the Huang–Rhys factor is 31. That makes the band 0.92 eV wide at half its height in the cold, and 0.99 eV at 300 K. The two states' parabolas cross 2.1 eV up, which is the classical barrier to capture without light. Any error in HSE06's gap passes into these energies. Stiff modes rule the phonons' mean energy, so the Huang–Rhys factor is a lower bound. The hole is taken from its band's edge, though by this method it first traps itself in this crystal, by 1.62 eV, which would lower the zero-phonon line by as much. In our tests of an earlier version of this method in GaN, emission peaks were 0.15 to 0.9 eV too low, or 4 to 26% of its gap.", "F₂ is taken as no richer than at 1000 K and 1 bar, and all else is at 0 K. With the Fermi level less than 4.24 eV above the valence-band top, or less than 1.49 eV below the conduction-band bottom, its energy is below zero, so it would form until it had pushed the Fermi level back.", "HSE06 often makes so wide a gap too narrow, by a few tenths of an eV or, in the widest, by over 2 eV, so levels may lie further from one edge or both than is given, and one just inside the true gap may be missed. The edges' error also passes into the formation energies of charged states, and of those with a shallow or localised carrier.", "The chemical potentials rest on energies at 0 K in r²SCAN, by our DFT code, of the elements, the host and any competing phases, each relaxed within its symmetry and searched for lower magnetic states in small cells. Those phases were picked from lists of known and predicted crystals by earlier calculations and learned potentials' estimates, so one may have been missed. Unmeasured cells that seem to be only the host with a little of the guest weren't counted.", "The formation energy depends only on the difference between the two chemical potentials, and other pairs may give the same."], "on HSE06": ["Our DFT code then relaxed the perfect cell and three of the defect's structures in HSE06, on the same lattice. The perfect cell's atoms moved by up to 0.01 Å, which gained 0.02 eV, and the defect's structures were given the same moves beforehand. The valence-band top and the gap of 10.54 eV are HSE06's by our DFT code for the crystal's own cell, whose atoms were relaxed likewise, but on a k-mesh and with its symmetry kept. That widened the gap by 0.03 eV.", "At each structure's end our DFT code searched for a lower electronic state, with the net spin free. The atoms were held in that search, so it can miss a state that is lower only once they have moved. For the states that count it found none more than 0.03 eV lower.", "With r²SCAN, VASP also relaxed the states that are stable or nearly so in a larger supercell, of 152 atoms whose images lie 12.5 Å apart, and corrected them likewise. That changed their energies by +0.09 eV at +1, −0.04 eV at 0 and −0.23 eV at −1. HSE06 wasn't run in that cell, and its energies at those charges are given the same changes. A still larger cell might move a level by up to as much again, either way. Any other charge takes the change of the nearest one that was repeated.", "As the Fermi level rises through the gap, the defect's charge goes from +1 to 0, then −1. (+1/0) lies 6.50 eV above the valence-band top and 4.04 eV below the conduction-band bottom. (0/−1) lies 6.75 eV above the valence-band top and 3.80 eV below the conduction-band bottom.", "Counting from the valence-band top, the study from r²SCAN's energies, in HSE06's gap of 10.52 eV on r²SCAN's structure, has (+1/0) at 6.46 eV; (0/−1) at 6.80 eV.", "At a charge of +1, it has 6 F at 1.94 Å, where Al had 6 F at 1.80 Å. At a charge of 0, with one unpaired electron and 47% of the atoms' spin on one Sn, it has 6 F at 2.08 Å, where Al had 6 F at 1.80 Å. At a charge of −1, it has 6 F at 2.21 to 2.25 Å, where Al had 6 F at 1.80 Å, and lies 0.4 Å off the site, and 3 F atoms have moved 0.7 Å away from the defect's site.", "The defect's own relaxation in HSE06 gained 0.03 eV at +1, 0.01 eV at 0 and 0.01 eV at −1.", "At a charge of 0 the defect can capture a hole from the valence-band top, which frees 6.50 eV. The atoms then move, by 2.0 amu^½ Å in mass-weighted distance, and give 2.17 eV to phonons, so the emission peaks at 4.33 eV. Of that relaxation, 0.66 eV is the correction for the cell's size, mostly for the ions' polarisation beyond it. The motion and its forces are only those within the cell. By the forces that set off that motion, the phonons' mean energy is 73 meV, and so the Huang–Rhys factor is 30. That makes the band 0.93 eV wide at half its height in the cold, and 0.99 eV at 300 K. The two states' parabolas cross 2.2 eV up, which is the classical barrier to capture without light. Any error in HSE06's gap passes into these energies. Stiff modes rule the phonons' mean energy, so the Huang–Rhys factor is a lower bound. This hybrid's light, as it's calculated here, wasn't checked against measurement.", "HSE06 often makes so wide a gap too narrow, by a few tenths of an eV or, in the widest, by over 2 eV, so levels may lie further from one edge or both than is given, and one just inside the true gap may be missed."], "on DD-RSH-CAM": ["Our DFT code then relaxed the perfect cell and three of the defect's structures in DD-RSH-CAM, on the same lattice. The perfect cell's atoms moved by up to 0.14 Å, which gained 0.98 eV, and the defect's structures were given the same moves beforehand. The valence-band top and the gap of 15.53 eV are DD-RSH-CAM's by our DFT code for the crystal's own cell, whose atoms were relaxed likewise, but on a k-mesh and with its symmetry kept. That widened the gap by 0.12 eV. DD-RSH-CAM's share of exact exchange falls from 100% at short range to 51% at long range, which is the inverse of the crystal's electronic permittivity, and is half way between at 0.3 Å.", "At each structure's end our DFT code searched for a lower electronic state, with the net spin free. The atoms were held in that search, so it can miss a state that is lower only once they have moved. For the states that count it found none more than 0.03 eV lower.", "With r²SCAN, VASP also relaxed the states that are stable or nearly so in a larger supercell, of 152 atoms whose images lie 12.5 Å apart, and corrected them likewise. That changed their energies by +0.09 eV at +1, −0.04 eV at 0 and −0.23 eV at −1. DD-RSH-CAM wasn't run in that cell, and its energies at those charges are given the same changes. A still larger cell might move a level by up to as much again, either way. Any other charge takes the change of the nearest one that was repeated.", "As the Fermi level rises through the gap, the defect's charge goes from +1 to 0, then −1. (+1/0) lies 10.34 eV above the valence-band top and 5.18 eV below the conduction-band bottom. (0/−1) lies 10.41 eV above the valence-band top and 5.12 eV below the conduction-band bottom.", "Counting from the valence-band top, the study from r²SCAN's energies, in HSE06's gap of 10.5 eV, has (+1/0) at 6.46 eV; (0/−1) at 6.80 eV. That puts (+1/0) 4.05 eV and (0/−1) 3.72 eV below HSE06's conduction-band bottom.", "At a charge of +1, it has 6 F at 1.91 Å, where Al had 6 F at 1.77 Å. At a charge of 0, with one unpaired electron and 50% of the atoms' spin on one Sn, it has 6 F at 2.06 Å, where Al had 6 F at 1.77 Å. At a charge of −1, it has 6 F at 2.18 to 2.25 Å, where Al had 6 F at 1.77 Å, and lies 0.3 Å off the site, and 3 F atoms have moved 0.8 Å away from the defect's site.", "The defect's own relaxation in DD-RSH-CAM gained 0.06 eV at +1, 0.09 eV at 0 and 0.21 eV at −1.", "At a charge of 0 the defect can capture a hole from the valence-band top, which frees 10.34 eV. The atoms then move, by 2.4 amu^½ Å in mass-weighted distance, and give 2.53 eV to phonons, so the emission peaks at 7.81 eV. Of that relaxation, 0.66 eV is the correction for the cell's size, mostly for the ions' polarisation beyond it. The motion and its forces are only those within the cell. By the forces that set off that motion, the phonons' mean energy is 77 meV, and so the Huang–Rhys factor is 33. That makes the band 1.04 eV wide at half its height in the cold, and 1.10 eV at 300 K. The two states' parabolas cross 6.0 eV up, which is the classical barrier to capture without light. Any error in DD-RSH-CAM's gap passes into these energies. Stiff modes rule the phonons' mean energy, so the Huang–Rhys factor is a lower bound. This hybrid's light, as it's calculated here, wasn't checked against measurement.", "The charge 0 is stable by only 0.04 eV, which is within this method's error, so it may not be stable at all. In our tests on seven alkali halides, DD-RSH-CAM's gap was within 0.45 eV of the measured one in five, and 0.8 and 1.3 eV too wide in the two fluorides. So this gap may be too wide, and levels may lie nearer one edge or both than is given."]}, "run_times": ["HSE06 single point, with a search for lower states, in our DFT code, 2 runs (64 atoms): 87 to 109 s each on 8 vCPUs (AMD EPYC, Intel Xeon).", "HSE06 relaxation, with a search for lower states, in our DFT code, 4 runs (64 atoms): 71 to 239 s each on 8 vCPUs (AMD EPYC, Intel Xeon).", "HSE06 band edges of the host in our DFT code (8 atoms): 6 s on 16 vCPUs (AMD EPYC).", "HSE06 relaxation of the host's own cell in our DFT code (8 atoms): 19 s on 8 vCPUs (AMD EPYC).", "HSE06 band edges of the host in our DFT code (8 atoms): 10 s on 8 vCPUs (AMD EPYC).", "DD-RSH-CAM single point, with a search for lower states, in our DFT code, 2 runs (64 atoms): 78 to 190 s each on 8 vCPUs (AMD EPYC).", "DD-RSH-CAM relaxation, with a search for lower states, in our DFT code, 3 runs (64 atoms): 182 to 393 s each on 8 vCPUs (AMD EPYC, Intel Xeon).", "DD-RSH-CAM band edges of the host in our DFT code (8 atoms): 11 s on 16 vCPUs (AMD EPYC).", "DD-RSH-CAM relaxation of the host's own cell in our DFT code (8 atoms): 32 s on 8 vCPUs (AMD EPYC).", "DD-RSH-CAM band edges of the host in our DFT code (8 atoms): 18 s on 8 vCPUs (AMD EPYC).", "DD-RSH-CAM relaxation, with a search for lower states, in our DFT code (64 atoms): 18 s on one H200.", "HSE06 single point of a reference in our DFT code, 2 runs (1 to 2 atoms): 11 to 22 s each on 8 vCPUs (AMD EPYC).", "r²SCAN single point, with a search for lower states, in our DFT code, 4 runs (64 atoms): 21 to 32 s each on 8 vCPUs (AMD EPYC).", "r²SCAN single point of a reference in our DFT code, 2 runs (1 to 2 atoms): 3 to 4 s each on 8 vCPUs (AMD EPYC).", "G₀W₀ of the host in our DFT code (8 atoms): 5 s on 16 vCPUs (AMD EPYC).", "G₀W₀ of a doped supercell in our DFT code, 2 runs (64 atoms): 25 to 75 s each on 16 vCPUs (AMD EPYC)."]}